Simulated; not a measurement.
{"formula": "CoTi6N4", "space_group": "Cmcm", "property": "band gap", "method": {"name": "HSE06, without phonons or spin–orbit coupling", "program": "dft", "known_error": "In our tests HSE06 left no gap in two magnets that are measured to have one of about 1 eV or more."}, "notes": ["The calculation keeps the crystal's symmetry, so it could miss a gap that needs orbitals or charges to order, or atoms to pair.", "The remaining notes are on the crystal's structure and ground state.", "r²SCAN can give a metal moments that are too large, or that the real one lacks, and can choose the wrong order."], "caution": "Some of these results are doubtful; see the notes after them.", "values": {"band_gap_eV": 0.0, "sizes_of_the_largest_moments_within_atomic_spheres_μB": {"Co": 1.5, "Ti": 0.18}}, "structure": {"cell": {"a": 2.998, "b": 10.122, "c": 15.763}, "sites": [["Co", "4c", 0, 0.1624, 0.25], ["Ti", "4a", 0, 0, 0], ["Ti", "4c", 0, 0.8453, 0.25], ["Ti", "8f", 0, 0.2762, 0.0802], ["Ti", "8f", 0, 0.4586, 0.6537], ["N", "8f", 0, 0.0925, 0.6214], ["N", "8f", 0, 0.3626, 0.54]], "relaxed_in": "r²SCAN", "starting_structure": "a calculated one from the Alexandria database"}, "ground_state": {"method": "r²SCAN", "program": "dft", "energy_above_hull_meV_per_atom": 19, "band_gap_eV": 0.0, "magnetic_order": "ferromagnetic", "kind_of_order_is_decided_in_this_method": false}, "notes_on_the_results": {"notes": ["Neither spin has a gap at the Fermi level in HSE06.", "The moments change markedly in HSE06: one on Co is 1.50 μB, against 0.70 μB in r²SCAN.", "In a metal a hybrid usually overstates the moments of d electrons, so the larger moment needn't be the right one.", "HSE06's run for the gap ends with other moments than the ground state's: the net moment per formula unit goes from 0.53 to 1.12 μB.", "The remaining notes are on the crystal's structure and ground state.", "The magnetic order is undecided, since the lowest states are too close to rank with confidence."]}, "run_times": {"this_property": ["HSE06 single point with band energies (22 atoms, 96 k-points, bands at 10 k-points, spin-polarised): 4.8 min on 16 vCPUs (AMD EPYC).", "HSE06 single point with band energies (22 atoms, 96 k-points, bands at 10 k-points, spin-polarised): 3.4 min on 32 vCPUs (AMD EPYC).", "PBEsol+U single point, 4 runs (22 atoms, 15 k-points, spin-polarised): 13 to 17 s each on 4 vCPUs (AMD EPYC), summing to 61 s.", "PBEsol+U search for the lowest filling of the orbitals (22 atoms, 15 k-points, spin-polarised, light settings): 54 s on 4 vCPUs (AMD EPYC).", "Together these used 3.2 vCPU-hours."]}}